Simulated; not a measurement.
{"formula": "Hf3Ti3GeSi2", "space_group": "P-62m", "property": "relaxed structure and formation energy", "method": {"name": "r²SCAN", "program": "dft", "known_error": "On alloys and other crystals with few anions or none in our tests, it missed measured formation enthalpies by 0.05 eV per atom and volumes by 1.5% on average. Its competing phases and elements may have used any of our builds. Put on one zero, their energies agreed within 0.13 meV per atom in nine of ten, but about one magnetic run in fifty ended in another state."}, "notes": ["A learned potential took the relaxation's first steps, and DFT finished it. No distortion of lower symmetry was looked for, except any that an order of spins or orbitals brings, so the crystal may be unstable against one.", "The values with spin–orbit coupling rest on a further run, with no atom moved. All the others leave it out.", "The hull is built from a list of measured and predicted phases of these elements, in the same method. Most of those were relaxed by a learned potential and then loosely by DFT, which in a few left the potential's cell as it was.", "In our tests the cohesive energies of 22 transition metals missed by 0.4 eV per atom on average, and a compound carries its elements' errors in proportion.", "The states at the Fermi level are averaged over about 0.1 eV.", "Our list of phases has no other structure of this formula, so none was compared."], "structure": {"cell": {"a": 7.023, "c": 3.642}, "sites": [["Hf", "3f", 0.4079, 0, 0], ["Ti", "3g", 0.7456, 0, 0.5], ["Ge", "1a", 0, 0, 0], ["Si", "2d", "1/3", "2/3", 0.5]], "relaxed_in": "r²SCAN", "before_relaxation": {"source": "a calculated one from the Open Quantum Materials Database", "space_group": "P-62m", "cell": {"a": 7.036, "c": 3.657}, "sites": [["Hf", "3f", 0.4081, 0, 0], ["Ti", "3g", 0.7448, 0, 0.5], ["Ge", "1a", 0, 0, 0], ["Si", "2d", "1/3", "2/3", 0.5]]}}, "values": {"formation_energy_eV_per_atom": -0.769, "energy_above_hull_meV_per_atom": 23, "cohesive_energy_eV_per_atom": 5.92, "band_gap_eV": 0.0, "states_at_fermi_level_per_eV_per_atom": 0.46, "unenhanced_sommerfeld_coefficient_mJ_per_K2_per_mol_of_atoms": 1.07, "density_g_per_cm3": 8.62, "volume_Å3_per_atom": 17.29, "magnetic_order": "none", "formation_energy_with_spin_orbit_eV_per_atom": -0.768, "band_gap_with_spin_orbit_eV": 0.0, "states_at_fermi_level_with_spin_orbit_per_eV_per_atom": 0.46, "dimensions_of_bonding": 3, "is_polar": false, "nearest_neighbours_Å": {"Ti–Ge": 2.55, "Ti–Si": 2.66, "Hf–Si": 2.8}, "neighbours": {"Hf": "4 Si at 2.80 Å, 1 Ge at 2.86 Å, 6 Ti (2 at 2.99 and 4 at 3.10 Å) and 6 Hf (2 at 3.64 and 4 at 3.69 Å)", "Ti": "2 Ge at 2.55 Å, 2 Si at 2.66 Å, 6 Hf (2 at 2.99 and 4 at 3.10 Å) and 2 Ti at 3.09 Å", "Ge": "6 Ti at 2.55 Å and 3 Hf at 2.86 Å", "Si": "3 Ti at 2.66 Å and 6 Hf at 2.80 Å"}, "shortest_distances_of_other_pairs_Å": {"Ge–Ge": 3.64, "Si–Si": 3.64}, "lowest_mixture_of_other_formulas": [{"formula": "HfTiSi", "space_group": "P-62m", "share_of_atoms": 0.5, "formation_energy_eV_per_atom": -0.798, "structure_is_from": "OQMD"}, {"formula": "Hf3Ti3Ge2Si", "space_group": "P-62m", "share_of_atoms": 0.5, "formation_energy_eV_per_atom": -0.785, "structure_is_from": "OQMD"}], "energy_above_that_mixture_meV_per_atom": 23}, "notes_on_the_results": {"notes": ["The formation energy is relative to hcp Hf, ω-Ti (lower in r²SCAN than its usual form), diamond Ge and diamond Si.", "No lower state came from starting with parallel or opposed spins."]}, "run_times": {"relaxation_and_ground_state": ["The learned potential PET-MAD, first guess at the structure, which DFT may not use (9 atoms): 13 s on 4 vCPUs (AMD EPYC).", "r²SCAN single point, 9 runs: from 10 s (9 atoms, 250 k-points, light settings) to 55 s (18 atoms, 5×5×5 k-mesh, spin-polarised, light settings) on 4 vCPUs (AMD EPYC), summing to 3.3 min.", "r²SCAN single point, 3 runs (18 atoms, 180 k-points, spin-polarised, light settings): 27 to 29 s each on 16 vCPUs (AMD EPYC), summing to 83 s.", "r²SCAN relaxation (9 atoms, 270 k-points, 6 steps): 29 s on 4 vCPUs (AMD EPYC).", "r²SCAN single point with band energies (9 atoms, 396 k-points, bands at 148 k-points): 14 s on 16 vCPUs (AMD EPYC).", "r²SCAN single point with density of states (9 atoms, 128 k-points, 1,024-point k-mesh for the density of states): 23 s on 4 vCPUs (AMD EPYC).", "r²SCAN+SOC single point with density of states (9 atoms, 128 k-points, 1,024-point k-mesh for the density of states): 20 s on 16 vCPUs (AMD EPYC).", "Together these used 49 vCPU-minutes."]}}